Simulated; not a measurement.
{"step": "CH3CH2CH2C* → CH3CH2CHC* + H*", "face": "Pt(111)", "about": "Part of a network of reactions for the thermal atomic layer deposition of Pt on itself. The slab was cut from the crystal at rev-vdW-DF2's lattice (a = 3.954 Å), and is 6.8 Å thick, with its lowest 50% of atoms held. In rev-vdW-DF2's tests of this slab with Cl, CO and an adatom, a finer k-mesh than the energies' moved an energy of adsorption by up to 0.02 eV (1.5%), a wider cell (where the site was the same) by 0.03 eV (1.7%), and more held layers by 0.04 eV (2.7%), where the percentages are of those energies' mean size.", "method": "Plane-wave PAW DFT in our DFT code. rev-vdW-DF2 made the structures and vibrations, from starts that learned potentials proposed, and r²SCAN+rVV10, optB88-vdW and RPBE are single points on those structures. optB88-vdW is close kin to rev-vdW-DF2, so their agreement shows little, and RPBE has no dispersion, so it binds large fragments too weakly. A star marks what is adsorbed. Each fragment is alone in its cell on a clean face, where a film that grows is crowded and rough. Energies are electronic, with no zero-point energy unless they say so. The slab is Pt76, with its lowest 38 atoms held, in a cell of 1.29 nm² by 25 Å, with a dipole correction. Its k-mesh is 2×2 shifted for structures and 3×3 shifted for energies, which are extrapolated from a Gaussian smearing of 0.2 eV. Each energy had a search for lower electronic states. rev-vdW-DF2's also tested for a magnet, and the other methods have spin only where it found one. Wavenumbers are with the slab held still, so by the reduced mass the stretch of a bond to one of its atoms is too low, by up to about half where that atom is much the lighter. Reactants and products are each at their lowest found, and apart, from runs that aren't among those timed here. Atoms count as bonded within 1.22 times the sum of their covalent radii plus 0.1 Å, and hollows of different stacking aren't told apart.", "search": "The learned potential PET-MAD began 18 scans and 40 guesses with the bonds half made, and refined the lowest, which it also tried at 24 other places. Another learned potential climbed from 32 copies of the lowest tops. DFT tried 3 of the lowest paths, and a lower one may exist. Moves between sites and conformers are taken to be faster than the step. One calculator jumped between all these structures, which is the likely cause of any warning on its trajectory's energy.", "known_errors": ["Against 15 barriers of small molecules on Ru, Rh, Ir and NiAl, derived from measurements (three are those of functionals that match molecular beams, one of them RPBE), the mean absolute error was 0.41 eV (46% of the mean size) in rev-vdW-DF2, 0.50 (55%) in r²SCAN+rVV10, 0.35 (39%) in optB88-vdW and 0.16 (18%) in RPBE. On average rev-vdW-DF2 put the 7 from the gas 0.56 eV (77%) too low, the 5 splittings on the surface 0.29 eV (31%) too low and the 3 recombinations 0.28 eV (22%) too high. In rev-vdW-DF2, 29 differences between them of over 0.2 eV (0.87 on average) were 58% off, and 86% had the right sign. So rev-vdW-DF2 missed our pass mark (0.2 eV and 25%, with differences under 50% off and 85% right in sign). RPBE met it. Trends between faces are barely tested. No measured case had a halogen, a precursor or a large ligand, or was on Mo or a silicide.", "A random 162 steps were searched again on PET-MAD alone, about three times as hard and from another seed. In rev-vdW-DF2 its top was over 0.1 eV lower (about 14% of a typical barrier) in 24, and that much higher in 11. Only 10 of the lower ones were converged saddles that lead to the products, and those were at most 0.5 eV lower.", "As a test of the program alone, VASP made r²SCAN+rVV10 single points on the same structures for 1099 steps of smaller fragments without spin. Its barriers differed from our DFT code's by a mean 0.004 eV (0.6% of their mean size), and by at most 0.03."], "outcome": "The top is a saddle that was converged on DFT's forces, with a negative curvature along its mode. DFT relaxations from its two sides gave the structures before and after it. Those could stop at 0.05 eV/Å, so either may be a shelf and no true minimum.", "top_above_the_reactants_eV": {"rev-vdW-DF2": 0.91, "r²SCAN+rVV10": 0.82, "optB88-vdW": 1.02, "RPBE": 1.11, "range": "0.29 eV, 30% of their mean size (0.20 eV without RPBE)"}, "reaction_energy_eV": {"rev-vdW-DF2": 0.13, "r²SCAN+rVV10": -0.03, "optB88-vdW": 0.25, "RPBE": 0.39, "range": "0.42 eV, 210% of their mean size (0.28 eV without RPBE)", "signs": "too near zero to tell"}, "rates": {"about": "By transition-state theory, at kT/h over the highest in free energy of the top and the two sides, with no tunnelling, diffusion or count of equivalent paths. Where two fragments meet, a constant is per site, and is to be multiplied by both coverages. The adsorbate's atoms vibrate harmonically on a rigid slab, with imaginary modes and those under 50 cm⁻¹ raised to that, which understates the entropy of what is loosely bound.", "°C": [200, 300, 400], "forward": {"rev-vdW-DF2_zero_point_change_to_the_top_eV": -0.14, "rev-vdW-DF2_prefactor_over_the_top_at_300_°C_per_s": "6.5e+12", "log10_rate_constant_per_s": {"rev-vdW-DF2": [4.6, 6.1, 7.1], "r²SCAN+rVV10": [5.5, 6.9, 7.8], "optB88-vdW": [3.4, 5.1, 6.3], "RPBE": [2.4, 4.3, 5.6], "range": [3.1, 2.6, 2.2], "range_without_RPBE": [2.1, 1.8, 1.5]}}, "backward": {"rev-vdW-DF2_zero_point_change_to_the_top_eV": 0.02, "rev-vdW-DF2_prefactor_over_the_top_at_300_°C_per_s": "1.4e+13", "log10_rate_constant_per_s": {"rev-vdW-DF2": [4.5, 6.1, 7.2], "r²SCAN+rVV10": [3.8, 5.4, 6.6], "optB88-vdW": [4.6, 6.2, 7.2], "RPBE": [5.2, 6.6, 7.6], "range": [1.4, 1.2, 1.0], "range_without_RPBE": [0.8, 0.8, 0.6]}}}, "in_rev-vdW-DF2": {"apart": {"CH3CH2CH2C*": "C to 3 Pt", "CH3CH2CHC*": "C to 3 Pt; C to 1 Pt", "H*": "H to 3 Pt"}, "along_the_path": {"before": {"eV_against_the_top_on_the_structures_mesh": -0.9, "parting_C2–H4_Å": 1.11, "bonded": "C to 3 Pt"}, "top": {"eV_against_the_top_on_the_structures_mesh": 0.0, "parting_C2–H4_Å": 1.62, "bonded": "C to 3 Pt; C to 1 Pt; H to 1 Pt"}, "after": {"eV_against_the_top_on_the_structures_mesh": -0.54, "parting_C2–H4_Å": 2.69, "bonded": "C to 3 Pt; C to 1 Pt; H to 2 Pt"}}, "at_the_top": {"bonds_to_the_slab_Å": {"C1–Pt(s)": [1.97, 1.97, 2.14], "C2–Pt(s)": [2.37], "H4–Pt(s)": [1.62]}, "own_bonds_Å": {"C1–C2": 1.43, "C2–C5": 1.51, "C5–C8": 1.53}, "bader_charge_e": 0.04, "bader_charges_e": {"C1": -0.23, "C2": -0.02, "C5": 0.06, "C8": 0.03}, "work_function_eV": {"clean": 5.95, "with_it": 5.11}, "d_band_centre_of_the_bonded_atoms_when_clean_eV": -2.18, "largest_move_of_a_slab_atom_Å": 0.29, "wavenumbers_cm-1": "698i 59 75 116 214 238 251 349 421 461 522 644 760 873 975 1016 1057 1091 1187 1228 1271 1341 1366 1399 1444 1448 1936 2905 2932 2943 2995 2998 3023", "structure_Å": "C1 0.00 0.00 1.14; C2 -0.51 0.68 2.29; H3 -1.35 0.18 2.79; H4 -1.52 1.80 1.72; C5 0.36 1.55 3.17; H6 1.18 1.98 2.56; H7 0.84 0.85 3.89; C8 -0.40 2.63 3.92; H9 -1.23 2.22 4.51; H10 0.27 3.17 4.61; H11 -0.82 3.37 3.21; Pt(s) -0.72 -1.52 0.10; Pt(s) -1.15 1.52 0.17; Pt(s) 1.65 0.24 0.09"}}, "run_times": ["a search for a fragment's poses with the learned potential PET-MAD (87 atoms): 450 s on 16 vCPUs (Intel Xeon).", "a search for a step's saddles with the learned potential PET-MAD (87 atoms): 1,489 s on 16 vCPUs (Intel Xeon).", "rev-vdW-DF2 search for a saddle and its ends in our DFT code, with the learned potential PET-MAD choosing the steps (87 atoms): 1,341 s on 16 vCPUs (Intel Xeon).", "rev-vdW-DF2 relaxation of a slab in our DFT code (76 atoms): 85 s on 16 vCPUs (Intel Xeon).", "rev-vdW-DF2 single point on a slab in our DFT code, with a search for lower electronic states, 3 runs (76 to 87 atoms): 26 to 510 s each on 16 vCPUs (AMD EPYC).", "r²SCAN+rVV10 single point on a slab in our DFT code, with a search for lower electronic states, 2 runs (76 to 87 atoms): 201 to 235 s each on 16 vCPUs (AMD EPYC).", "optB88-vdW single point on a slab in our DFT code, with a search for lower electronic states, 2 runs (76 to 87 atoms): 106 to 167 s each on 16 vCPUs (AMD EPYC, Intel Xeon).", "RPBE single point on a slab in our DFT code, with a search for lower electronic states, 2 runs (76 to 87 atoms): 88 to 158 s each on 16 vCPUs (Intel Xeon).", "searches for saddles and their ends with a learned potential, and not DFT (87 atoms): 27 s on one shared H100.", "rev-vdW-DF2 force constants of an adsorbate by finite differences in our DFT code, 2 runs (87 atoms): 959 to 2,070 s each on 16 vCPUs (AMD EPYC, Intel Xeon)."]}